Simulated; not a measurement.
{"formula": "Cs3W2Cl9", "space_group": "P6_3/mmc", "property": "dielectric response", "method": {"name": "r²SCAN+U+rVV10 (U = 3 eV on W) finite displacements for the vibrations and the Born charges, by forces and Berry phases, and HSE06 perturbation theory for the electronic permittivity, at 0 K, in its magnetic order and averaged over that order's domains", "program": "dft", "known_error": "In our tests of this method on magnetic insulators in which HSE06 gave a value, most of them with a U, the electronic permittivity was typically 5% from the measured one (12 crystals, whose mean errors reached 10%), and the static one typically 7% (15, many measured at room temperature, whose mean errors reached 21%), but no tested crystal had a moment on a 4d or 5d metal."}, "notes": ["The indices and the reflectance, at normal incidence, hold well below the gap and above the vibrations, and the polarisability is by Clausius and Mossotti's relation. A single permittivity is a mean over directions, and the single index and the reflectance follow from the mean electronic permittivity. The principal indices are listed lowest first, and the birefringence is their spread.", "Tensors have x along a and y in the plane of a and b, and a Born tensor is that of the atom at its site's listed position, with a row for each direction of the field. An element's sites are numbered in the structure's order.", "The listed frequencies are harmonic, at Γ and transverse, with each degenerate set given once. Stability away from Γ wasn't calculated.", "The values leave out spin–orbit coupling.", "The remaining notes are on the crystal's structure and ground state.", "The magnetic orders were compared without spin–orbit coupling, which is strong on W, and can change which is lowest.", "r²SCAN+U+rVV10 can choose the wrong magnetic order, or give one to a crystal that really has none."], "caution": "Some of these results are doubtful; see the notes after them.", "structure": {"cell": {"a": 7.236, "c": 17.91}, "sites": [["Cs", "2b", 0, 0, 0.25], ["Cs", "4f", "1/3", "2/3", 0.0742], ["W", "4f", "1/3", "2/3", 0.6653], ["Cl", "6h", 0.5043, 0.0086, 0.25], ["Cl", "12k", 0.1733, 0.3466, 0.5906]], "relaxed_in": "r²SCAN+U+rVV10 (U = 3 eV on W)", "starting_structure": "a measured one from the Crystallography Open Database"}, "values": {"static_permittivity": 5.27, "electronic_permittivity": 3.12, "ionic_permittivity": 2.15, "refractive_index": 1.77, "principal_refractive_indices": [1.72, 1.72, 1.855], "birefringence": 0.135, "reflectance_below_the_gap": 0.077, "electronic_polarisability_Å3_per_formula_unit": 40.1, "static_permittivity_tensor": [[5.02, 0, 0], [0, 5.02, 0], [0, 0, 5.77]], "electronic_permittivity_tensor": [[2.96, 0, 0], [0, 2.96, 0], [0, 0, 3.44]], "born_charges_e": [{"site": "Cs1", "mean": 1.29, "tensor": [[1.39, 0, 0], [0, 1.39, 0], [0, 0, 1.07]]}, {"site": "Cs2", "mean": 1.38, "tensor": [[1.34, 0, 0], [0, 1.34, 0], [0, 0, 1.47]]}, {"site": "W", "mean": 2.27, "tensor": [[2.08, 0, 0], [0, 2.08, 0], [0, 0, 2.65]]}, {"site": "Cl1", "mean": -0.9, "tensor": [[-0.43, 0, 0], [0, -1.3, 0], [0, 0, -0.96]]}, {"site": "Cl2", "mean": -0.99, "tensor": [[-0.67, 0, 0], [0, -1.21, -0.35], [0, -0.46, -1.07]]}], "infrared_active_frequencies_cm-1": [51, 58, 64, 65, 102, 141, 154, 155, 227, 259, 301, 309], "permittivity_that_each_adds": [0.19, 0.05, 0.41, 0.71, 0.1, 0.08, 0.15, 0.07, 0.1, 0.07, 0.17, 0.07], "other_optical_frequencies_cm-1": [22, 29, 36, 45, 52, 53, 55, 58, 61, 61, 66, 68, 70, 73, 80, 82, 97, 97, 100, 125, 127, 139, 140, 143, 144, 145, 155, 159, 159, 162, 206, 206, 237, 259, 274, 275, 293, 296, 298, 323, 324, 326], "highest_polar_longitudinal_frequency_cm-1": 320}, "ground_state": {"method": "r²SCAN+U+rVV10", "program": "dft", "energy_above_hull_meV_per_atom": 0, "magnetic_order": "antiferromagnetic"}, "notes_on_the_results": {"notes": ["Those differ slightly, which adds to the error of any difference between the runs, and can by itself fail a check.", "Perturbation theory here doesn't take r²SCAN with spin, so the electronic permittivity is HSE06's, on the same structure. The field's k-mesh was a little too coarse. So HSE06's response is corrected by half of the change that PBEsol+U shows from that mesh to a converged one, since HSE06's electronic permittivity changed by about that share in our tests. Uncorrected, the mean electronic permittivity is 3.11.", "Of the 2.15 that the ions add to the mean permittivity, 0.71 comes from the vibration at 65 cm⁻¹ (kinetic energy 69% Cs and 21% W), 0.41 from that at 64 cm⁻¹ (75% Cs and 15% W) and 0.19 from that at 51 cm⁻¹ (84% Cs). The polar vibrations' mean frequency, weighted by what each adds and taken over inverse squares, is 75 cm⁻¹.", "The lowest optical vibration's kinetic energy is 41% W, 30% Cl and 29% Cs, and the highest one's 89% Cl and 11% W.", "The structure's symmetry forbids piezoelectricity.", "For comparison, the crystal was relaxed again and calculated wholly in PBEsol, with a U of 6.2 eV on W, without dispersion forces. Its volume there is 4.8% larger. Its gap on the k-mesh is then 4.31 eV. That gives a mean electronic permittivity of 2.98 and a static one of 6.33, with the lowest vibration at 17 cm⁻¹. That relaxation, and any run in PBEsol with phonons or Berry phases, count in this record's times, but not in its values.", "The remaining notes are on the crystal's structure and ground state.", "The lowest calculated mixture of competing phases rests on the fitted energy of W, with which that metal's compounds are usually off by 0.1 eV for each of its atoms, and seldom by over 0.3. Alloys and other metal-rich compounds of W are left out in r²SCAN+U+rVV10, and one of them might lower the mixture.", "A U works against bonds between atoms of Mo or W, and favours moments in their place. In this crystal, atoms of Mo or W have moments, and their polyhedra share edges or faces. Not all such neighbours really bond. But if these do, their moments, their couplings and the gap may be false, and a form with shorter bonds may be more stable.", "The ground state's band edges weren't searched for again with spin–orbit coupling, so its gap with that may be too wide.", "The gap in r²SCAN+U+rVV10 may be too narrow, but a U on Mo or W can also open a gap in a crystal that is really a metal."]}, "run_times": {"this_property": ["r²SCAN+U+rVV10 finite-difference Γ-point phonons with their ground state (56 atoms, 8 k-points, spin-polarised): 25 min on 16 vCPUs (Intel Xeon).", "r²SCAN+U+rVV10 single point with Berry-phase polarisation, 29 runs (56 atoms, 16 k-points, spin-polarised): 49 s to 3.1 min each on 16 vCPUs, summing to 53 min.", "HSE06 single point (56 atoms, 2 k-points, spin-polarised): 54 s on 16 vCPUs (Intel Xeon).", "HSE06 DFPT permittivity and Born charges with their ground state (56 atoms, 2 k-points, spin-polarised): 2.9 h on 32 vCPUs (AMD EPYC).", "PBEsol+U single point, 3 runs (56 atoms, spin-polarised): from 15 s (8 k-points) to 44 s (45 k-points) on 16 vCPUs, summing to 92 s.", "PBEsol+U single point with band energies, 4 runs (56 atoms, spin-polarised): from 76 s (45 k-points, bands at 17 k-points) to 1.8 min (45 k-points, bands at 29 k-points) on 16 vCPUs, summing to 5.8 min.", "PBEsol+U DFPT permittivity and Born charges with their ground state (56 atoms, 2 k-points, spin-polarised): 8.9 min on 16 vCPUs (Intel Xeon).", "PBEsol+U DFPT permittivity and Born charges with their ground state (56 atoms, 8 k-points, further k-points of its own for the field's response, spin-polarised): 72 s on 16 vCPUs (AMD EPYC).", "PBEsol+U relaxation (56 atoms, 8 k-points, spin-polarised, 6 steps): 31 s on 16 vCPUs (AMD EPYC).", "PBEsol+U DFPT Γ-point phonons, permittivity and Born charges with their ground state (56 atoms, 6 k-points, further k-points of its own for the field's response, spin-polarised): 7.1 min on 16 vCPUs (Intel Xeon).", "Together these used 119 vCPU-hours."]}}